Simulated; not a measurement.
{"series": "recombinative desorption, as the site's atoms change (reaction: Cl* + H* → HCl(g); crystal: Si₀.₇₅Ge₀.₂₅; face: (001)-2×1; cover of the other sites: none; site: the two atoms of one dimer; strain: that of growth on Si)", "what_changes": "the site's atoms", "about": "These values are gathered from the members' own records, and the series may have further members that aren't given here. A pair of members is compared in the methods that have both. The methods disagree on it if two put it in opposite orders, each by more than any stated margin, and it's otherwise too close to tell if one is within that margin. Signs are counted likewise. A percentage is null where the mean size is within the margin. Agreement between methods doesn't show that they're right.", "quantities": [{"quantity": "the largest rise on the whole way from the reactants to the products, any desorption included, in eV", "methods_and_checks": ["Plane-wave PAW DFT on slabs in the DFT code, with no zero-point terms. A learned potential proposed the structures, r²SCAN+rVV10 converged them, and any other method is a single point on those. This sort of step missed our check against measurements. Against 6 measured barriers to the desorption of H₂ from Si, Ge and diamond, and of HCl and HBr from Ge, with zero-point terms added and the lowest of our mechanisms for each, r²SCAN+rVV10 was off by 0.33 eV on average (15% of their mean size), and too high in 4. On the same structures the error was 0.34 eV (15%) in HSE06-D3(BJ), 0.43 eV (19%) in rev-vdW-DF2, 0.49 eV (21%) in RPBE. Of 8 differences over 0.3 eV between those cases, r²SCAN+rVV10 had the right sign in 8, and was off by 0.63 eV (39%) on average. Most of the references rest on desorption peaks with an assumed prefactor, and are uncertain by about 15%. The largest misses, on diamond, are each for one mechanism. RPBE has no dispersion term, so can put a state that dispersion binds, as it does a large adsorbed molecule, far too high. The methods' agreement is therefore also counted without it."], "members": [{"member": "at the two atoms of one dimer (Ge–Cl and Ge–H)", "r²SCAN+rVV10": 1.94, "HSE06-D3(BJ)": 1.89, "rev-vdW-DF2": 1.61, "RPBE": 1.45}, {"member": "at the two atoms of one dimer (Si–Cl and Ge–H)", "note": "No saddle was found.", "r²SCAN+rVV10": 2.44, "HSE06-D3(BJ)": 2.38, "rev-vdW-DF2": 2.11, "RPBE": 1.81}, {"member": "at the two atoms of one dimer (Si–Cl and Si–H)", "note": "No saddle was found. Its own record lists a doubt.", "r²SCAN+rVV10": 2.86, "HSE06-D3(BJ)": 2.78, "rev-vdW-DF2": 2.58, "RPBE": 2.24}], "agreement": {"margin": 0.03, "all methods but RPBE": {"on_each_member's_sign": {"agree": 3, "disagree": 0}, "on_each_pair's_order": {"agree": 3, "disagree": 0}}, "all methods": {"on_each_member's_sign": {"agree": 3, "disagree": 0}, "on_each_pair's_order": {"agree": 3, "disagree": 0}}, "HSE06-D3(BJ) against r²SCAN+rVV10": {"on_each_member's_sign": {"agree": 3, "disagree": 0}, "on_each_pair's_order": {"agree": 3, "disagree": 0}, "mean_difference": -0.0633, "mean_absolute_difference_as_percent_of_the_mean_size": 2.6, "mean_absolute_difference_in_changes_between_members_as_percent_of_their_mean_size": 3.3}, "rev-vdW-DF2 against r²SCAN+rVV10": {"on_each_member's_sign": {"agree": 3, "disagree": 0}, "on_each_pair's_order": {"agree": 3, "disagree": 0}, "mean_difference": -0.313, "mean_absolute_difference_as_percent_of_the_mean_size": 13.0, "mean_absolute_difference_in_changes_between_members_as_percent_of_their_mean_size": 5.4}, "RPBE against r²SCAN+rVV10": {"on_each_member's_sign": {"agree": 3, "disagree": 0}, "on_each_pair's_order": {"agree": 3, "disagree": 0}, "mean_difference": -0.58, "mean_absolute_difference_as_percent_of_the_mean_size": 24.0, "mean_absolute_difference_in_changes_between_members_as_percent_of_their_mean_size": 15.2}}}, {"quantity": "the reaction energy, in eV", "methods_and_checks": ["Plane-wave PAW DFT on slabs in the DFT code, with no zero-point terms. A learned potential proposed the structures, r²SCAN+rVV10 converged them, and any other method is a single point on those. This sort of step missed our check against measurements. Against 6 measured barriers to the desorption of H₂ from Si, Ge and diamond, and of HCl and HBr from Ge, with zero-point terms added and the lowest of our mechanisms for each, r²SCAN+rVV10 was off by 0.33 eV on average (15% of their mean size), and too high in 4. On the same structures the error was 0.34 eV (15%) in HSE06-D3(BJ), 0.43 eV (19%) in rev-vdW-DF2, 0.49 eV (21%) in RPBE. Of 8 differences over 0.3 eV between those cases, r²SCAN+rVV10 had the right sign in 8, and was off by 0.63 eV (39%) on average. Most of the references rest on desorption peaks with an assumed prefactor, and are uncertain by about 15%. The largest misses, on diamond, are each for one mechanism. RPBE has no dispersion term, so can put a state that dispersion binds, as it does a large adsorbed molecule, far too high. The methods' agreement is therefore also counted without it."], "members": [{"member": "at the two atoms of one dimer (Ge–Cl and Ge–H)", "r²SCAN+rVV10": 1.94, "HSE06-D3(BJ)": 1.89, "rev-vdW-DF2": 1.61, "RPBE": 1.28}, {"member": "at the two atoms of one dimer (Si–Cl and Ge–H)", "r²SCAN+rVV10": 2.44, "HSE06-D3(BJ)": 2.38, "rev-vdW-DF2": 2.11, "RPBE": 1.76}, {"member": "at the two atoms of one dimer (Si–Cl and Si–H)", "note": "Its own record lists a doubt.", "r²SCAN+rVV10": 2.86, "HSE06-D3(BJ)": 2.78, "rev-vdW-DF2": 2.58, "RPBE": 2.24}], "agreement": {"margin": 0.03, "all methods but RPBE": {"on_each_member's_sign": {"agree": 3, "disagree": 0}, "on_each_pair's_order": {"agree": 3, "disagree": 0}}, "all methods": {"on_each_member's_sign": {"agree": 3, "disagree": 0}, "on_each_pair's_order": {"agree": 3, "disagree": 0}}, "HSE06-D3(BJ) against r²SCAN+rVV10": {"on_each_member's_sign": {"agree": 3, "disagree": 0}, "on_each_pair's_order": {"agree": 3, "disagree": 0}, "mean_difference": -0.0633, "mean_absolute_difference_as_percent_of_the_mean_size": 2.6, "mean_absolute_difference_in_changes_between_members_as_percent_of_their_mean_size": 3.3}, "rev-vdW-DF2 against r²SCAN+rVV10": {"on_each_member's_sign": {"agree": 3, "disagree": 0}, "on_each_pair's_order": {"agree": 3, "disagree": 0}, "mean_difference": -0.313, "mean_absolute_difference_as_percent_of_the_mean_size": 13.0, "mean_absolute_difference_in_changes_between_members_as_percent_of_their_mean_size": 5.4}, "RPBE against r²SCAN+rVV10": {"on_each_member's_sign": {"agree": 3, "disagree": 0}, "on_each_pair's_order": {"agree": 3, "disagree": 0}, "mean_difference": -0.653, "mean_absolute_difference_as_percent_of_the_mean_size": 27.1, "mean_absolute_difference_in_changes_between_members_as_percent_of_their_mean_size": 6.5}}}]}